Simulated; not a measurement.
{"formula": "Ca0.875Y0.125VO3", "space_group": "Pnma", "property": "random alloy", "of": {"alloy": "Ca1-xYxVO3", "x": 0.125}, "method": {"name": "r²SCAN+U (U = 1 eV on V) on a special quasirandom cell of 80 atoms, at 0 K and without the entropy of mixing; the gap is HSE06's without spin–orbit coupling, from that cell's highest filled level to its lowest empty one", "program": "The DFT code, and icet 4.0 for the arrangement", "known_error": "In our tests on seven magnetic oxides of Ti or V, HSE06's gap was 0.9 to 2.2 eV wider than the measured one."}, "notes": ["Those differ slightly, which adds to the error of any difference between the runs, and can by itself fail a check.", "The gap is that of one small arrangement, whose outermost levels may lie on a few atoms, so it can differ in a larger cell.", "In our tests two codes' mixing energies differed by up to 1.3 meV per atom, which here would be 0.06 eV in the interaction parameter.", "HSE06 can hold up the moments of an open d shell, and open a false gap in a compound that is really a metal, or make a real gap far too wide.", "r²SCAN+U can choose the wrong magnetic order for an end member, or give one to a crystal that really has none.", "The cell holds only 2 Y atoms, so it is a rough stand-in for a random alloy.", "The formation energy is relative to fcc Ca, hcp Y (ferromagnetic in r²SCAN, unlike the real metal; the moments lower that metal by about 40 meV per Y atom), V's fitted energy and O₂'s fitted energy."], "caution": "Some of these results are doubtful; see the notes after them.", "structure": {"cell": {"a": 5.362, "b": 7.608, "c": 5.302}, "sites": [[{"Ca": 0.875, "Y": 0.125}, "4c", 0.0411, 0.25, 0.492], ["V", "4a", 0, 0, 0], ["O", "4c", 0.4801, 0.25, 0.5754], ["O", "8d", 0.2165, 0.5385, 0.7031]], "relaxed_in": "r²SCAN+U", "starting_structure": "one between the relaxed CaVO3 and YVO3, both begun in the structure of CaVO3, which is a calculated one from the Materials Project"}, "values": {"band_gap_eV": 1.01, "mixing_energy_meV_per_atom": -7.2, "interaction_parameter_eV_per_shared_site": -0.328, "formation_energy_eV_per_atom": -2.993, "net_spin_moment_μB_per_atom": 0.0, "mean_sizes_of_spin_moments_in_atomic_spheres_μB": {"V": 0.85}, "density_g_per_cm3": 4.46, "volume_Å3_per_atom": 10.81, "volume_above_vegards_law_percent": -0.2}, "ground_state": {"method": "r²SCAN+U", "program": "dft", "energy_above_hull_meV_per_atom": 0}, "notes_on_the_results": {"notes": ["Among measured and predicted phases the hull is of CaVO3 (P2_1/c) and Ca3YV4O12 (P1), and lies 7 meV per atom below the end members in this structure, from which the mixing energy is taken.", "The cell's spins were started in the antiferromagnetic order that was found for CaVO3, with its ions' orbitals filled as in the end members. Another cell, which was started in YVO3's order, gave a mixing energy of −4.8 meV per atom, at x = 0.125. No other start was tried, so a lower state may exist, and a real alloy's spins may be disordered. The mixing energy is taken from each end member's own lowest state, which for YVO3 is ferromagnetic.", "A U can give moments to a compound with one d electron that really has none, as it does the metal SrVO₃, and VO₂, whose ions really pair. An end member here has similarly small moments, so the alloy's values may share that doubt.", "The structure is the supercell's average, in CaVO3's symmetry, and the atoms lie up to 0.10 Å from its sites. A learned potential took the relaxation's first steps, and DFT finished it."]}, "run_times": {"this_property": ["r²SCAN+U single point, 28 runs (20 atoms): from 9 s (90 k-points, light settings) to 45 s (96 k-points, spin-polarised, light settings) on 4 vCPUs (AMD EPYC), summing to 9.9 min.", "r²SCAN+U single point, 93 runs (spin-polarised): from 10 s (20 atoms, 192 k-points, light settings) to 7.8 min (80 atoms, 48 k-points) on 16 vCPUs, summing to 69 min.", "r²SCAN+U search for the lowest filling of the orbitals, 7 runs (20 atoms, spin-polarised, light settings): from 15 s to 9.0 min (both of those: 18 k-points) on 4 vCPUs (AMD EPYC), summing to 24 min.", "r²SCAN+U relaxation, 23 runs (spin-polarised): from 16 s (20 atoms, 36 k-points, 5 steps) to 9.8 min (80 atoms, 3×3×3 k-mesh, 6 steps) on 16 vCPUs (AMD EPYC), summing to 31 min.", "r²SCAN+U single point with band energies, 5 runs (20 atoms, 200 k-points, spin-polarised): from 16 s (bands at 10 k-points) to 32 s (bands at 181 k-points) on 16 vCPUs (AMD EPYC), summing to 2.0 min.", "The learned potential PET-OMat, first guess at the structure, which DFT may not use (20 atoms): 9 s on 4 vCPUs (AMD EPYC).", "The learned potential PET-OMat, relaxations of the shaken end members, with the choice of their supercell (80 atoms): 37 s on 4 vCPUs (AMD EPYC).", "icet and the learned potential PET-OMat, search for a special quasirandom structure, and its relaxation to start DFT from (80 atoms): 1.8 min on 4 vCPUs (AMD EPYC).", "r²SCAN+U relaxation, unconverged, 6 runs (80 atoms, 3×3×3 k-mesh, spin-polarised): from 11 min to 15 min (both of those: 6 steps) on 16 vCPUs (AMD EPYC), summing to 77 min.", "r²SCAN+U single point (80 atoms, 48 k-points, spin-polarised): 41 min on 16 vCPUs (AMD EPYC).", "r²SCAN+U single point with band energies, 3 runs (80 atoms, 48 k-points, spin-polarised): from 43 min (bands at 45 k-points) to 57 min (bands at 119 k-points) on 16 vCPUs (AMD EPYC), summing to 2.4 h.", "HSE06 single point with band energies (80 atoms, 8 k-points, bands at 1 k-point, spin-polarised): 7.1 min on 32 vCPUs (AMD EPYC).", "Together these used 103 vCPU-hours.", "Its runs, timed or not, include those on its pure end members."]}}